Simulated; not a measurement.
{"formula": "Ta4CoB", "space_group": "P4/mcc", "property": "optical response and colour of a metal", "method": {"name": "r²SCAN", "program": "dft", "known_error": "In our tests on 21 metals, its reflectance near 633 nm missed the measured one by 4 percentage points in the median, but by 19 to 28 in copper, TiN and AuAl₂, and in an earlier test by 38 in VN."}, "notes": ["The spectrum is that of independent particles, without local fields or spin–orbit coupling. The free electrons' damping isn't calculated, but taken as 0.1 eV. The transitions between bands are smeared by 0.1 eV, and their lifetimes, which would smooth peaks and dips, are left out.", "A reflectance is a flat surface's at normal incidence, and the colour is that of its mirror reflection in daylight. They and ε are means over polarisations. The film is free-standing and has that mean ε, and the sunlight is AM1.5G. The sphere is far smaller than the wavelength, and a value for a range is a mean over photon energy.", "The lowest plasmon is taken as the first energy at which ε₁ rises through zero with an ε₂ under 2, or under 5 if that zero is sharp. The strongest peak of energy loss can lie far higher. Over 8 eV ε₁ often grazes zero, so the plasmon can be many eV wide, and another zero could have counted. Its energy hasn't been tested against measurement.", "The remaining notes are on the crystal's structure and ground state.", "r²SCAN puts the magnetic metals Cr, Fe and Co too low in energy beside many of their compounds, so one that has been made can seem unstable, most of all where that element is among its competing phases."], "values": {"unscreened_plasma_energy_of_free_electrons_eV": 2.83, "least_unscreened_plasma_energy_over_polarisations_eV": 2.61, "polarisation_of_plasmon_and_onset": "along c", "lowest_plasmon_eV": 21.51, "interband_onset_eV": null, "reflectance_percent": {"450 nm": 53, "550 nm": 55, "633 nm": 60, "650 nm": 60}, "permittivity_at_633_nm": {"ε1": -0.73, "ε2": 29}, "interband_ε2": {"0.5 eV": 73, "0.75 eV": 51, "1 eV": 51, "1.25 eV": 41, "1.5 eV": 32, "2 eV": 27, "3 eV": 20, "5 eV": 12}, "plasmonic_quality_−ε1/ε2_at_633_nm": 0.03, "colour_CIELAB": {"L*": 80, "a*": 2, "b*": 2, "C*": 3}, "sunlight_absorbed_by_an_opaque_piece_percent": 40, "daylight_through_a_10_nm_film_percent": 19, "width_of_hyperbolic_range_eV": 0.0, "absorption_of_a_small_sphere_in_water_um2_per_um3": {"400 to 700 nm": 11, "700 to 1350 nm": 3.8}, "mean_interband_ε2_from_800_to_2500_nm": 47}, "structure": {"cell": {"a": 5.934, "c": 4.93}, "sites": [["Ta", "8m", 0.1711, 0.3453, 0], ["Co", "2a", 0, 0, 0.25], ["B", "2c", 0.5, 0.5, 0.25]], "relaxed_in": "r²SCAN", "starting_structure": "a guess, made by putting other elements into a structure that a learned potential had relaxed, and scaling its cell"}, "ground_state": {"method": "r²SCAN", "program": "dft", "energy_above_hull_meV_per_atom": 60, "magnetic_order": "none"}, "notes_on_the_results": {"notes": ["The free electrons' plasma energy is 2.83 eV (2.6 across c and 3.2 along c). The plasmon is given for light polarised along c, where the crystal conducts best. That polarisation's ε₁ first rises through zero at 0.57 eV, but with an ε₂ of 64 that is too damped to count as a plasmon. The lowest zero that is sharp, or has little loss, is the plasmon at 21.51 eV.", "For light polarised along c, the ε₂ of the transitions between bands is already over 1 at 0.3 eV, the lowest energy that is looked at, so no onset is given. A clear window, in which it stays under 1 just above the plasmon, is looked for only where the plasmon lies under 5 eV.", "At 633 nm, by axis, ε is 2.5 + 29i across c and −7.3 + 29i along c. Depending on the polarisation, it reflects 58% across c and 64% along c, a contrast of 6 points.", "The absorption of a small sphere of it in water has no strong, clear peak between 0.5 and 5 eV, but rises to 43 μm² per μm³ by 5 eV. The sphere's plasmon needs ε₁ near −3.5 and a small ε₂.", "From 1.82 eV to 2.93 eV, ε₁ is negative for one polarisation and positive for another, and that is the widest of several such stretches. But to count as hyperbolic it has to be larger in size than ε₂ in both, and no such range is 0.05 eV wide. Within that stretch it comes nearest at 1.89 eV, where ε is 4.0 + 29i across c and −5.1 + 34i along c."]}, "run_times": {"this_property": ["r²SCAN single point with independent-particle optics (12 atoms, 360 k-points, 180-point k-mesh for the optics, 177 bands, k·p interpolation between the k-points): 95 s on 4 vCPUs (AMD EPYC)."]}}